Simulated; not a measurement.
{"formula": "ZnGa2GeN4", "space_group": "I-42m", "property": "point defect", "of": {"defect": "O on N's site"}, "method": {"name": "HSE06 supercell at one k-point, with the atoms held where r²SCAN left them after a search in PBEsol, and corrected for its size", "program": "VASP 6.6.1, with our DFT code for the band gap and the permittivities, and pydefect 0.10.1 for the correction", "known_error": "Twenty donors' levels were 0.13 eV from measured ones on average, but the eight deeper than 0.1 eV were 0.3 off and the worst 1.2."}, "notes": ["Charges from +1 to −1 were calculated, in a supercell of 80 atoms whose images lie 10.0 Å apart. There, at one mean-value k-point, away from Γ, VASP relaxed eleven defect structures with PBEsol, and then, with r²SCAN, the best at each charge that the defect held. A relaxation stops, often at its first step in the second functional, once it is predicted to gain under 4 meV more in the first or 8 meV in the second, and that gain is counted. One that runs out of steps may have up to 50 meV left. The size correction (after Kumagai and Oba) uses a static permittivity of 9.9 to 10.1 by axis.", "Only the nearest neighbours are listed, so longer bonds may be left out.", "The remaining notes are on the crystal's structure and ground state.", "The gap in r²SCAN is typically 20 to 30% too narrow, by our tests."], "caution": "Some of these results are doubtful; see the notes after them.", "structure": {"cell": {"a": 4.524, "c": 8.867}, "sites": [["Zn", "2a", 0, 0, 0], ["Ga", "4d", 0, 0.5, 0.25], ["Ge", "2b", 0, 0, 0.5], ["N", "8i", 0.234, 0.234, 0.3748]], "relaxed_in": "r²SCAN", "starting_structure": "a calculated one from the Alexandria database"}, "values": {"host_band_gap_eV": 2.99, "stable_charges": [1, 0], "transition_levels": [{"charges": "+1/0", "above_valence_band_eV": 2.96, "below_conduction_band_eV": 0.03, "kind": "shallow donor"}]}, "ground_state": {"method": "r²SCAN", "program": "our DFT code", "energy_above_hull_meV_per_atom": 6, "magnetic_order": "none"}, "notes_on_the_results": {"notes": ["VASP then ran HSE06 on two of the defect's structures and on the perfect cell, with the atoms held. Those are the states that were stable in r²SCAN or might become so, and the hybrid hasn't tested any other charge. The valence-band top is the perfect cell's highest level, moved by r²SCAN's step from its k-point to the true top, and the gap of 3.0 eV is HSE06's by our DFT code.", "As the Fermi level rises through the gap, the defect's charge goes from +1 to 0. (+1/0) is shallow: no deeper state of its electron was found, and a hydrogen-like model with a calculated band mass of 0.19 free-electron masses binds it by roughly 0.026 eV. No negative state was found to be stable in the gap.", "Counting from the valence-band top, the study from r²SCAN's energies, in the same gap, has (+1/0) shallow, about 0.026 eV from the conduction-band bottom by a hydrogen-like model.", "At a charge of +1, it has 1 Ge at 1.93 Å, 2 Ga at 2.01 Å and 1 Zn at 2.17 Å, where N had 1 Ge at 1.86 Å, 2 Ga at 1.95 Å and 1 Zn at 2.03 Å.", "In HSE06 some of the charge is in a band at a charge of 0, so that state is left out.", "At a charge of −1 the extra electrons spread widely from each of the search's usual starting structures that settled in PBEsol, whose conduction band lies too low. So four distorted starting structures were relaxed again at a k-point where that band lies 1.04 eV higher. The lowest structure that kept those electrons localised was relaxed in r²SCAN at the usual k-point, and kept them there too.", "These further numbers aren't settled. A state at a charge of 0 isn't counted, since some of the charge is in a band. If it is counted, then by HSE06's own states, at +1 and 0, (+1/0) lies 0.45 eV inside the conduction band. The energy of so spread an electron depends on the cell. At its one k-point, the perfect crystal's lowest empty level lies 0.95 eV above the conduction-band bottom, and the electron gains up to 0.14 eV by exchange with itself.", "A shallow level's depth isn't the hybrid's own, since the model takes its mass and permittivity from the study in r²SCAN. HSE06 often makes so wide a gap too narrow, by a few tenths of an eV or, in the widest, by over 2 eV, so levels may lie further from one edge or both than is given, and one just inside the true gap may be missed."]}, "run_times": {"this_property": ["Our DFT code, r²SCAN single point (8 atoms, 5×5×5 k-mesh): 7 s on 4 vCPUs (AMD EPYC).", "Our DFT code, HSE06 single point (8 atoms, 5×5×5 k-mesh): 13 s on 16 vCPUs (AMD EPYC).", "Our DFT code, r²SCAN single point with band energies (8 atoms, 245 k-points, bands at 4 k-points): 8 s on 4 vCPUs (AMD EPYC).", "Our DFT code, r²SCAN DFPT Γ-point phonons, permittivity and Born charges with their ground state (8 atoms, 147 k-points, further k-points of its own for the field's response): 83 s on 4 vCPUs (Intel Xeon Platinum 8488C).", "pydefect, finite-size charge corrections, 15 runs: 2 to 3 s each on 4 vCPUs, summing to 35 s.", "Its runs, timed or not, include those on the perfect crystal, and the semilocal search for the defect's structures."]}}